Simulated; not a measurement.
{"formula": "Y2Mo3O12", "space_group": "Pba2", "property": "Seebeck coefficient against doping and temperature", "of": {"carriers": "electrons"}, "method": {"name": "Boltzmann equation at a constant relaxation time, on r²SCAN's bands with spin–orbit coupling", "program": "The DFT code and BoltzTraP2 26.3.1", "known_error": "In our only tests with gaps over 1 eV in r²SCAN, on three oxides and TiCoSb, whose gaps reach 2.2 eV, it fell short of all 14 measured coefficients, typically by a third. Our checks add no k-points between the lines that a note describes, so a value can occasionally be off by several times what they show, above all where many bands cross near an edge, as in a supercell."}, "notes": ["Each mass is that of one parabolic band with as many electrons and the same conductivity or Seebeck coefficient.", "The values without an axis are for grains of all orientations side by side.", "While one sign of carrier conducts, the coefficient depends on how the relaxation time changes with energy, and not on its length. The second set of values has scattering in proportion to the density of states, which in doped crystals missed measurements by more, nearly always falling short, and sometimes had the wrong sign.", "The highest power factor is sought among the dopings of 10¹⁷ to 10²¹ per cm³ that give the coefficient the carriers' own sign, and leave the Fermi level within 0.5 eV of the gap.", "Doping only moves the Fermi level in the static crystal's bands, which is crude at 10²¹ per cm³. Phonon drag and polarons are left out, and whether the crystal can be so doped or so heated isn't calculated.", "The remaining notes are on the crystal's structure and ground state.", "A real form can lie above another if it is made at high pressure or temperature. DFT can also misrank two forms, as r²SCAN puts rutile above anatase, and hcp Co above bcc.", "In a wide-gap oxide of Ti, V, Nb, Ta, Mo or W, the gap in r²SCAN is typically 0 to 15% below the measured edge of absorption, by our tests."], "caution": "The crystal's structure or ground state is in some doubt; see the notes after the results.", "values": {"net_doping_per_cm3": [1e+18, 1e+19, 1e+20, 1e+21], "seebeck_coefficient_microvolt_per_K": {"300 K": [-602, -404, -212, -54], "600 K": [-677, -478, -281, -93], "900 K": [-716, -517, -319, -124]}, "seebeck_coefficient_with_scattering_by_density_of_states_microvolt_per_K": {"300 K": [-550, -352, -162, -13], "600 K": [-628, -430, -234, -50], "900 K": [-674, -475, -278, -83]}, "seebeck_coefficient_by_axis_microvolt_per_K": {"a": {"300 K": [-617, -420, -229, -76], "600 K": [-697, -499, -302, -110], "900 K": [-731, -532, -334, -136]}, "b": {"300 K": [-616, -418, -228, -79], "600 K": [-700, -502, -305, -117], "900 K": [-737, -538, -340, -144]}, "c": {"300 K": [-585, -387, -192, 5], "600 K": [-639, -440, -241, -34], "900 K": [-674, -475, -276, -72]}}, "conductivity_over_relaxation_time_1e18_per_ohm_m_s": {"300 K": [0.011, 0.1, 1.0, 6.7], "600 K": [0.0074, 0.074, 0.71, 5.2], "900 K": [0.0051, 0.051, 0.5, 3.8]}, "conductivity_over_relaxation_time_by_axis_1e18_per_ohm_m_s": {"a": {"300 K": [0.0087, 0.087, 0.86, 7.4], "600 K": [0.0072, 0.072, 0.71, 5.9], "900 K": [0.0054, 0.054, 0.53, 4.4]}, "b": {"300 K": [0.0083, 0.083, 0.82, 7.0], "600 K": [0.0069, 0.069, 0.68, 5.7], "900 K": [0.0053, 0.053, 0.52, 4.4]}, "c": {"300 K": [0.014, 0.14, 1.3, 5.8], "600 K": [0.0081, 0.081, 0.76, 3.9], "900 K": [0.0046, 0.046, 0.44, 2.7]}}, "fermi_level_above_the_conduction_band_bottom_eV": {"300 K": [-0.12, -0.06, 0.01, 0.12], "600 K": [-0.3, -0.18, -0.06, 0.1], "900 K": [-0.51, -0.33, -0.15, 0.06]}, "conductivity_mass_in_electron_masses": {"300 K": [2.7, 2.7, 2.8, 4.2], "600 K": [3.8, 3.8, 3.9, 5.5], "900 K": [5.5, 5.5, 5.7, 7.4]}, "seebeck_mass_in_electron_masses": {"300 K": [2.3, 2.3, 2.3, 1.8], "600 K": [2.1, 2.1, 2.0, 1.7], "900 K": [1.9, 1.9, 1.8, 1.6]}, "highest_power_factor_over_relaxation_time_1e10_W_per_m_K2_s": {"300 K": 4.9, "600 K": 7.1, "900 K": 7.3}, "doping_at_that_power_factor_per_cm3": {"300 K": 2e+20, "600 K": 3e+20, "900 K": 4e+20}, "seebeck_coefficient_at_that_power_factor_microvolt_per_K": {"300 K": -165, "600 K": -185, "900 K": -195}, "gap_of_these_bands_eV": 3.98}, "structure": {"cell": {"a": 10.319, "b": 10.353, "c": 10.601}, "sites": [["Y", "4c", 0.0067, 0.1876, 0], ["Y", "4c", 0.1878, 0.5038, 0.4744], ["Mo", "4c", 0.0026, 0.7937, 0.38], ["Mo", "4c", 0.205, 0.5119, 0.0936], ["Mo", "4c", 0.2422, 0.7563, 0.7368], ["O", "4c", 0.0065, 0.3726, 0.4284], ["O", "4c", 0.0224, 0.1951, 0.2166], ["O", "4c", 0.1188, 0.1168, 0.4566], ["O", "4c", 0.1141, 0.3854, 0.0278], ["O", "4c", 0.122, 0.8291, 0.8306], ["O", "4c", 0.1279, 0.9945, 0.0476], ["O", "4c", 0.1446, 0.1807, 0.837], ["O", "4c", 0.1546, 0.665, 0.0419], ["O", "4c", 0.1589, 0.8475, 0.4185], ["O", "4c", 0.1695, 0.6421, 0.6363], ["O", "4c", 0.1823, 0.3746, 0.6427], ["O", "4c", 0.1921, 0.5105, 0.2583]], "relaxed_in": "r²SCAN", "starting_structure": "a measured one from the Crystallography Open Database"}, "ground_state": {"method": "r²SCAN", "program": "dft", "energy_above_hull_meV_per_atom": 7, "magnetic_order": "none"}, "notes_on_the_results": {"notes": ["The bands have a gap of 3.98 eV, against a gap of 3.98 eV without spin–orbit coupling.", "Within 0.3 eV of their bottom, the conduction bands have minima at Γ (one valley), at the zone-boundary point k = (0, 0.5, 0) (one valley, in one spin–orbit branch, 0.10 eV higher), at the zone-boundary point k = (0.5, 0, 0) (one valley, in one spin–orbit branch, 0.11 eV higher), at the zone-boundary point k = (0.5, 0.5, 0) (one valley, 0.23 eV higher) and further off at other points. Here k is in the reciprocal axes of the conventional cell. Valleys with a barrier of under 15 meV between them count as one. Where the coupling parts the spins, a valley that is named for a point may lie beside it. Where two bands cross, the interpolation can make the crossing look like a valley.", "The sums count the calculated bands' states within 1.2 eV of the band edges, with BoltzTraP2's limit on the Fermi function's argument (fd._FD_XMAX) set to 60. For the second set, our script finds the mean squared velocity at each energy in bins of 0.005 meV, on up to eight randomly shifted k-meshes.", "BoltzTraP2 interpolated the bands from 207 k-points that symmetry leaves distinct, and misses further points near the edges by about 1 meV. The crystal's lattice planes lie up to 10.6 Å apart, so each k-point near a band edge was put on a line of 16 across the zone, at right angles to those planes. As a check, the sums were repeated with lines of half as many, and with a Fourier series that is smoother from one line to the next, each time with other random shifts. That changes the given tables of Seebeck coefficients and conductivities by 1% or less, with a coefficient's size taken as at least 86 μV/K and at most 500.", "The remaining notes are on the crystal's structure and ground state.", "The crystal lies 7 meV per atom above another structure of this formula, one built by analogy with a form of Sm₂Mo₃O₁₂, in space group C2/c."]}, "run_times": {"this_property": ["r²SCAN+SOC single point with band energies, 2 runs (68 atoms, 3×3×3 k-mesh): 2.0 min (bands at 12 k-points) and 11 min (bands at 61 k-points) on 16 vCPUs.", "r²SCAN+SOC single point with band energies, 3 runs (68 atoms, 3×3×3 k-mesh): from 8.3 min (bands at 57 k-points) to 12 min (bands at 58 k-points) on 16 vCPUs (Intel Xeon), summing to 30 min.", "BoltzTraP2, band interpolation and Boltzmann transport, 3 runs (68 atoms, 144 bands): from 45 s (115 irreducible k-points) to 1.8 min (207 irreducible k-points) on 4 vCPUs, summing to 3.9 min.", "BoltzTraP2, band interpolation and search for valleys (68 atoms, 144 bands, 41 irreducible k-points): 3 s on 4 vCPUs (AMD EPYC).", "Together these used 12 vCPU-hours."]}}